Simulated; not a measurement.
{"formula": "Tl3Mn2HfTe6", "space_group": "C2/m", "property": "relaxed structure and formation energy", "method": {"name": "r²SCAN+rVV10", "program": "our DFT code"}, "notes": ["A learned potential took the relaxation's first steps, and DFT finished it. No distortion of lower symmetry was looked for, except any that an order of spins or orbitals brings, so the crystal may be unstable against one.", "The values with spin–orbit coupling rest on a further run, with no atom moved and the spins started along c. All the others leave it out. In our tests on six compounds, our DFT code and VASP differed by 0.01 eV per atom on average in the coupling's effect on the formation energy.", "The hull is built from a list of measured and predicted phases of these elements, in the same method. Most of those were relaxed by a learned potential and then loosely by DFT, which in a few left the potential's cell as it was.", "In our tests the cohesive energies of 22 transition metals missed by 0.4 eV per atom on average, and a compound carries its elements' errors in proportion.", "Without spin–orbit coupling, which lowers free atoms of Tl, Pb, Bi and Po, the cohesive energy is too high.", "The states at the Fermi level are averaged over about 0.1 eV.", "A label such as Tl1 counts that element's sites, in the structure's order.", "Our list of phases has no other structure of this formula, so none was compared.", "r²SCAN+rVV10 can give a metal moments that are too large, or that the real one lacks, and can choose the wrong order."], "structure": {"cell": {"a": 7.264, "b": 12.576, "c": 8.179, "beta": 107.18}, "sites": [["Tl", "2a", 0, 0, 0], ["Tl", "4g", 0, 0.3373, 0], ["Mn", "4h", 0, 0.1677, 0.5], ["Hf", "2d", 0, 0.5, 0.5], ["Te", "4i", 0.2331, 0, 0.7018], ["Te", "8j", 0.2344, 0.3332, 0.7031]], "relaxed_in": "r²SCAN+rVV10", "before_relaxation": {"source": "a calculated one from the Alexandria database", "space_group": "C2/m", "cell": {"a": 7.259, "b": 12.573, "c": 8.383, "beta": 106.87}, "sites": [["Tl", "2a", 0, 0, 0], ["Tl", "4g", 0, 0.3383, 0], ["Mn", "4h", 0, 0.1681, 0.5], ["Hf", "2d", 0, 0.5, 0.5], ["Te", "4i", 0.2274, 0, 0.6951], ["Te", "8j", 0.234, 0.3315, 0.6975]]}}, "values": {"formation_energy_eV_per_atom": -0.561, "energy_above_hull_meV_per_atom": 14, "cohesive_energy_eV_per_atom": 3.54, "band_gap_eV": 0.0, "states_at_fermi_level_per_eV_per_atom": 0.3, "unenhanced_sommerfeld_coefficient_mJ_per_K2_per_mol_of_atoms": 0.71, "density_g_per_cm3": 7.76, "volume_Å3_per_atom": 29.74, "magnetic_order": "ferromagnetic", "kind_of_order_is_decided_in_this_method": true, "net_moment_μB_per_formula_unit": 9.32, "formation_energy_with_spin_orbit_eV_per_atom": -0.531, "band_gap_with_spin_orbit_eV": 0.0, "states_at_fermi_level_with_spin_orbit_per_eV_per_atom": 0.3, "dimensions_of_bonding": 3, "is_polar": false, "nearest_neighbours_Å": {"Mn–Te": 2.88, "Hf–Te": 2.89, "Tl–Te": 3.33}, "neighbours": {"Tl1": "6 Te at 3.35 Å [TlTe₆ octahedron, angles 77 to 103°]", "Tl2": "6 Te (2 at 3.33, 2 at 3.35 and 2 at 3.38 Å) [TlTe₆ octahedron, angles 77 to 104°]", "Mn": "6 Te (2 at 2.88, 2 at 2.89 and 2 at 2.90 Å) [MnTe₆ octahedron, angles 87 to 93°]", "Hf": "6 Te (2 at 2.89 and 4 at 2.90 Å) [HfTe₆ octahedron]", "Te1": "1 Hf at 2.89 Å, 2 Mn at 2.90 Å and 3 Tl (2 at 3.33 and 1 at 3.35 Å)", "Te2": "2 Mn at 2.88 and 2.89 Å, 1 Hf at 2.90 Å and 3 Tl (2 at 3.35 and 1 at 3.38 Å)"}, "lowest_mixture_of_other_formulas": [{"formula": "Tl4HfTe4", "space_group": "R-3", "share_of_atoms": 0.375, "formation_energy_eV_per_atom": -0.567, "structure_is_from": "the Materials Project"}, {"formula": "TlMnTe2", "space_group": "R-3m", "share_of_atoms": 0.333, "formation_energy_eV_per_atom": -0.436, "structure_is_from": "Alexandria"}, {"formula": "MnTe", "space_group": "P4/nmm", "share_of_atoms": 0.167, "formation_energy_eV_per_atom": -0.568, "structure_is_from": "our own calculations"}, {"formula": "HfTe2", "space_group": "P-3m1", "share_of_atoms": 0.125, "formation_energy_eV_per_atom": -0.981, "structure_is_from": "the Materials Project"}], "energy_above_that_mixture_meV_per_atom": 14}, "notes_on_the_results": {"notes": ["Through its 6 Te, each Tl shares edges with 6 Tl, 4 Mn and 2 Hf, and corners with 4 Mn and 2 Hf. Through its 6 Te, Mn shares edges with 6 Tl, 3 Mn and 3 Hf, and corners with 6 Tl. Through its 6 Te, Hf shares edges with 6 Tl and 6 Mn, and corners with 6 Tl.", "The formation energy is relative to hcp Tl, antiferromagnetic δ-Mn (lower in r²SCAN+rVV10 than its usual form), hcp Hf and trigonal Te.", "The MnTe in the mixture lies 12 meV per atom below its usual form, which is in space group P6_3/mmc (COD 1537607)."], "on_the_method": {"known_error": "On compounds with a large volume per atom in our tests, it missed measured formation enthalpies by 0.06 eV per atom and volumes by 1.7% on average. Its competing phases and elements may have used any of our builds. Put on one zero, their energies agreed within 0.13 meV per atom in nine of ten, but about one magnetic run in fifty ended in another state."}}, "run_times": {"relaxation_and_ground_state": ["The learned potential PET-OMat, first guess at the structure, which DFT may not use (12 atoms): 5 s on 4 vCPUs (AMD EPYC).", "Our DFT code, r²SCAN+rVV10 single point (12 atoms, 24 k-points, spin-polarised): 19 s on 4 vCPUs (Intel Xeon).", "Our DFT code, r²SCAN+rVV10 single point, 12 runs (spin-polarised, light settings): from 9 s (12 atoms, 180 k-points) to 2.3 min (24 atoms, 90 k-points) on 16 vCPUs, summing to 13 min.", "Our DFT code, r²SCAN+rVV10 relaxation, 4 runs (spin-polarised): from 44 s (12 atoms, 240 k-points, 4 steps) to 2.1 min (24 atoms, 120 k-points, 4 steps) on 16 vCPUs (Intel Xeon), summing to 5.5 min.", "Our DFT code, r²SCAN+rVV10 single point with band energies (12 atoms, 240 k-points, bands at 215 k-points, spin-polarised): 97 s on 16 vCPUs (Intel Xeon).", "Our DFT code, r²SCAN+rVV10 single point with density of states (12 atoms, 63 k-points, 504-point k-mesh for the density of states, spin-polarised): 40 s on 16 vCPUs (Intel Xeon).", "Our DFT code, r²SCAN+rVV10+SOC single point with density of states (12 atoms, 63 k-points, 504-point k-mesh for the density of states): 1.9 min on 16 vCPUs (Intel Xeon).", "Together these used 6.0 vCPU-hours."]}}